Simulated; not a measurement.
{"formula": "Y11Ru4In9", "space_group": "Cmmm", "property": "Bader charges", "method": {"name": "r²SCAN, with Bader's analysis of the density", "program": "our DFT code", "known_error": "In our tests on over 100 crystals, our DFT code's and VASP's mean charges of an element differed by 0.01 e in the median, and by about 0.3 e at most, in perchlorates, where our DFT code's match a calculation with all the electrons."}, "notes": ["Sites are numbered by element in the order of the structure's list, and are given only where an element's atoms differ by 0.05 e or more.", "A Bader charge is not an oxidation state: in a salt it's usually smaller, and in an alloy it also counts how the atoms share the space.", "Our own script averages the atoms' charges, and gives any maximum of the density on a bond between two like atoms of a non-metal or metalloid to those atoms.", "Electrons between the atoms, as in an electride, count as an atom's unless the density has a maximum there."], "structure": {"cell": {"a": 14.078, "b": 21.164, "c": 3.887}, "sites": [["Y", "2a", 0, 0, 0], ["Y", "4g", 0.301, 0, 0], ["Y", "4i", 0, 0.1652, 0], ["Y", "4i", 0, 0.3663, 0], ["Y", "8p", 0.2469, 0.3346, 0], ["Ru", "8q", 0.139, 0.4068, 0.5], ["In", "2c", 0.5, 0, 0.5], ["In", "8q", 0.1103, 0.261, 0.5], ["In", "8q", 0.1439, 0.074, 0.5]], "relaxed_in": "r²SCAN", "starting_structure": "a calculated one from the Alexandria database"}, "values": {"mean_charges_e": {"Y": 1.5, "Ru": -1.71, "In": -1.07}, "charges_of_unlike_sites_e": {"Y1": 1.42, "Y2": 1.58, "Y3": 1.41, "Y4": 1.57, "Y5": 1.48, "In1": -0.23, "In2": -1.17, "In3": -1.17}, "mean_basin_volumes_Å3": {"Y": 17.1, "Ru": 26.8, "In": 31.6}}, "ground_state": {"method": "r²SCAN", "program": "our DFT code", "energy_above_hull_meV_per_atom": 7, "magnetic_order": "none"}, "run_times": {"this_property": ["Our DFT code, r²SCAN single point with Bader charges (24 atoms, 168 k-points): 34 s on 16 vCPUs (Intel Xeon)."]}}